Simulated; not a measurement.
{"formula": "Sr2CoSi2O7", "space_group": "P-42_1m", "property": "band gap", "method": {"name": "HSE06, without phonons or spin–orbit coupling", "program": "dft", "known_error": "In our tests on 44 magnetic insulators of 3d metals, HSE06 missed the measured gap, mostly an edge of absorption, by 0.7 eV on average, and was usually too wide."}, "notes": ["Excitations within a partly filled d shell can absorb light far below this gap.", "The remaining notes are on the crystal's structure and ground state.", "r²SCAN+U can choose the wrong magnetic order, or give one to a crystal that really has none."], "structure": {"cell": {"a": 8.036, "c": 5.165}, "sites": [["Sr", "4e", 0.1658, 0.6658, 0.4934], ["Co", "2a", 0, 0, 0], ["Si", "4e", 0.3618, 0.8618, 0.0548], ["O", "2c", 0, 0.5, 0.8381], ["O", "4e", 0.3602, 0.8602, 0.7449], ["O", "8f", 0.0795, 0.1917, 0.7991]], "relaxed_in": "r²SCAN+U (U = 2.3 eV on Co)", "starting_structure": "a calculated one from the Materials Project"}, "values": {"band_gap_eV": 4.52, "gap_type": "indirect", "valence_top_at": "M", "conduction_bottom_at": "Γ", "least_direct_gap_eV": 4.59, "least_direct_gap_at": "Γ", "sizes_of_the_largest_moments_within_atomic_spheres_μB": {"Co": 2.52}}, "measured": ["Measured: ordered moment 2.86 μB (single crystal, for Co, 2.3 K, single-crystal neutron diffraction).", "Measured: ordered moment 2.94 μB (single crystal, for Co, 2.3 K, single-crystal neutron diffraction)."], "ground_state": {"method": "r²SCAN+U", "program": "dft", "energy_above_hull_meV_per_atom": 0, "band_gap_eV": 3.68, "magnetic_order": "antiferromagnetic"}, "run_times": {"this_property": ["HSE06 single point (24 atoms, 16 k-points, spin-polarised): 33 s on 16 vCPUs (AMD EPYC)."]}}